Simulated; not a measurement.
{"formula": "MgGeP2", "space_group": "I-42d", "property": "point defect", "of": {"defect": "Sb on Ge's site"}, "method": {"name": "DD-RSH-CAM supercell at one k-point, with the atoms held where r²SCAN left them after a search in PBEsol, and corrected for its size", "program": "VASP 6.6.1, with our DFT code for the band gap and the permittivities, and pydefect 0.10.1 for the correction", "known_error": "Seventeen donors' levels were 0.19 eV from measured ones on average, but the six deeper than 0.1 eV were 0.4 off and the worst 1.7."}, "notes": ["Charges from +1 to −1 were calculated, in a supercell of 48 atoms whose images lie 10.5 Å apart. There, at one mean-value k-point, away from Γ, VASP relaxed ten defect structures with PBEsol, and then, with r²SCAN, the best at each charge that the defect held. A relaxation stops, often at its first step in the second functional, once it is predicted to gain under 4 meV more in the first or 8 meV in the second, and that gain is counted. One that runs out of steps may have up to 50 meV left. The size correction (after Kumagai and Oba) uses a static permittivity of 10.4 to 11.0 by axis.", "Only the nearest neighbours are listed, so longer bonds may be left out.", "The remaining notes are on the crystal's structure and ground state.", "The gap in r²SCAN is typically 20 to 30% too narrow, by our tests."], "caution": "Some of these results are doubtful; see the notes after them.", "structure": {"cell": {"a": 5.765, "c": 10.616}, "sites": [["Mg", "4a", 0, 0, 0], ["Ge", "4b", 0, 0, 0.5], ["P", "8d", 0.2804, 0.25, 0.125]], "relaxed_in": "r²SCAN", "starting_structure": "a calculated one from the Materials Project"}, "values": {"host_band_gap_eV": 2.23, "stable_charges": [1, 0, -1], "transition_levels": [{"charges": "+1/0", "above_valence_band_eV": 1.91, "below_conduction_band_eV": 0.32}, {"charges": "0/-1", "above_valence_band_eV": 2.04, "below_conduction_band_eV": 0.19}]}, "ground_state": {"method": "r²SCAN", "program": "our DFT code", "energy_above_hull_meV_per_atom": 4, "magnetic_order": "none"}, "notes_on_the_results": {"notes": ["VASP then ran DD-RSH-CAM on three of the defect's structures and on the perfect cell, with the atoms held. Those are the states that were stable in r²SCAN or might become so, and the hybrid hasn't tested any other charge. The valence-band top is the perfect cell's highest level, moved by r²SCAN's step from its k-point to the true top, and the gap of 2.2 eV is DD-RSH-CAM's by our DFT code. DD-RSH-CAM's share of exact exchange falls from 100% at short range to 12% at long range, which is the inverse of the crystal's electronic permittivity, and is half way between at 0.4 Å.", "As the Fermi level rises through the gap, the defect's charge goes from +1 to 0, then −1. (+1/0) lies 1.91 eV above the valence-band top and 0.32 eV below the conduction-band bottom. (0/−1) lies 2.04 eV above the valence-band top and 0.19 eV below the conduction-band bottom.", "Counting from the valence-band top, the study from r²SCAN's energies, in HSE06's gap of 2.1 eV, has (+1/0) at 1.64 eV; (0/−1) at 1.84 eV. That puts (+1/0) 0.47 eV and (0/−1) 0.27 eV below HSE06's conduction-band bottom.", "At a charge of +1, it has 4 P at 2.49 Å, where Ge had 4 P at 2.33 Å. At a charge of 0, with one unpaired electron and 69% of the atoms' spin on two P and one Sb, it has 4 P at 2.53 to 2.60 Å, where Ge had 4 P at 2.33 Å. At a charge of −1, it has 4 P at 2.55 to 2.63 Å, where Ge had 4 P at 2.33 Å, and lies 0.5 Å off the site, and one P atom has moved 0.7 Å away from the defect's site.", "The charge 0 is stable by only 0.07 eV, which is within this method's error, so it may not be stable at all."]}, "run_times": {"this_property": ["Our DFT code, r²SCAN DFPT permittivity and Born charges with their ground state (8 atoms, 5×5×5 k-mesh, further k-points of its own for the field's response): 41 s on 4 vCPUs (Intel Xeon 6975P-C).", "Our DFT code, RPA@r²SCAN dielectric matrix at one q-point with its ground state (8 atoms, 4 k-points, 736 empty bands, 150 eV screening cutoff): 8 s on 16 vCPUs (AMD EPYC).", "Our DFT code, DD-RSH-CAM single point (8 atoms, 75 k-points): 21 s on 16 vCPUs (Intel Xeon).", "Our DFT code, DD-RSH-CAM's screened stand-in single point with band energies (8 atoms, 75 k-points, bands at 2 k-points): 45 s on 16 vCPUs (AMD EPYC).", "Our DFT code, r²SCAN single point (8 atoms, 75 k-points): 6 s on 4 vCPUs (AMD EPYC).", "Our DFT code, HSE06 single point with band energies (8 atoms, 75 k-points, bands at 2 k-points): 31 s on 16 vCPUs (AMD EPYC).", "Our DFT code, r²SCAN single point with band energies (8 atoms, 5×5×5 k-mesh, bands at 4 k-points): 6 s on 4 vCPUs (AMD EPYC).", "Our DFT code, r²SCAN DFPT Γ-point phonons, permittivity and Born charges with their ground state (8 atoms, 5×5×5 k-mesh, further k-points of its own for the field's response): 55 s on 4 vCPUs (AMD EPYC 9R45).", "pydefect, finite-size charge corrections, 17 runs: 2 to 5 s each on 4 vCPUs, summing to 39 s.", "Its runs, timed or not, include those on the perfect crystal, and the semilocal search for the defect's structures."]}}